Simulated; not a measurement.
{"material": "Li(110) on Ta-ended Ta₂N(10−11) (ε-Fe₂N structure)", "family": "metal films on conducting carbides and nitrides", "design": {"metal": "Li(110)", "substrate": "Ta2N(10-11):Ta"}, "interface": "Li(110) on Ta-ended Ta₂N(10−11) (ε-Fe₂N structure)", "metal_structure": "bcc", "model": "A clean film on a clean face, at 0 K. It is strained to a common cell with at least six of its atoms to a layer, and never to a smaller one or a multiple of that, even where the two lattices match, so it usually meets the face at many different sites. The work of adhesion is the work to part them, or twice the metal's surface energy if that is less. The contact angle follows from it by the Young–Dupré equation.", "method": "r²SCAN+rVV10 with PAW at 450 eV, in the DFT code. The learned potential PET-MAD searched for the face's reconstruction and the film's placing, and DFT relaxed the lowest that it found, with the ceramic's lower half held and the film's outer layers rigid. There is no dipole correction. Each material's crystal and surface energy, and an insulator's band edges, were calculated once beforehand, and aren't among this design's timed runs.", "check_against_measurements": {"summary": "The work of adhesion was compared with published wetting, mostly read at second hand (Samsonov 1980, Xiao 1996, Nicholas 1998, Frage 2002, and others). Nearly all is of liquid drops, whose works were divided by 0.78, the median ratio of the liquids' measured tensions to the calculated surface energies. Only six pairs on these crystals were scored, too few for a verdict. Changes between Ag, Cu, Co and Ni on TiN were 0.89 J/m² off, against 1.68 for predicting none. The one change of substrate was 2.7 J/m² off, against a single doubtful angle for Co on ZrN, so the least change is supported only for a change of metal. On TiN and TiC, Ag, Cu, Co and Sn came out 0.5 to 1.2 J/m² too high. Pairs that reacted in the laboratory or were disputed were left out, though some are allowed here, such as Co on TiC. The angle was not scored, and the height is unchecked. Those six are all on the rock salt structure. Two that were found later, Cu on Mo₂C and Ag on Ti₂SnC, were missed by 0.1 and 0.2 J/m². The second was calculated to wet fully, so its value is just twice silver's surface energy. The other structures are unchecked, as are films of Sb, Bi and compounds.", "properties": {"work of adhesion": {"bar": "missed, with an error in a change of 1.30 J/m² where at most 0.45 was allowed, on 4 independent changes where 8 were needed", "least_change_taken_as_resolved": "1.5 J/m²"}}}, "warnings": ["This face's ending names its highest atoms, or an ionic crystal's highest cation, which needn't make up its whole outer plane."], "caution": "Some of these results are doubtful; see the notes after them.", "work_of_adhesion_J_per_m2": 1.1, "work_to_part_J_per_m2": 2.45, "work_to_part_before_sides_relax_J_per_m2": 2.89, "work_to_part_by_PET_MAD_J_per_m2": 2.26, "given_back_as_sides_relax_J_per_m2": {"film": 0.39, "ceramic": 0.04}, "contact_angle_degrees": 0, "metal_surface_energy_J_per_m2": 0.55, "ceramic_surface_energy_mean_of_both_faces_J_per_m2": 3.28, "first_layer_above_highest_ceramic_atom_angstrom": 1.41, "first_layer_to_nearest_ceramic_atom": {"Li–Ta": {"least_angstrom": 2.8, "mean_angstrom": 2.9, "film_atoms": 8, "film_atoms_near_the_least": 8, "near_means_within_angstrom": 0.35}, "Li–N": {"least_angstrom": 2.08, "mean_angstrom": 3.32, "film_atoms": 8, "film_atoms_near_the_least": 2, "near_means_within_angstrom": 0.35}}, "in_the_top_angstrom_of_a_cell_of_the_bare_face": "3 Ta", "area_angstrom2": 70.9, "film_principal_strains": [0.0426, -0.0038], "angle_as_laid_between_film_shortest_in_plane_bond_and_face_shortest_repeat_degrees": 15.8, "k_mesh": [4, 3, 1], "crystals": ["Ta₂N is indexed in P-31m, with a = 5.279 Å, c = 4.921 Å, as DFT relaxed it. It started from the Materials Project's entry mp-1079438, which PET-MAD relaxed first."], "structure_relaxed_by_PET_MAD": {"cell_angstrom": [[5.286, 4.913, 0.0], [-9.147, 4.913, 0.0], [0.0, 0.0, 28.991]], "elements": ["Ta", "Ta", "Ta", "Ta", "Ta", "Ta", "N", "N", "Ta", "Ta", "N", "N", "Ta", "Ta", "N", "N", "Ta", "Ta", "Ta", "Ta", "Ta", "Ta", "Ta", "Ta", "N", "N", "Ta", "Ta", "N", "N", "Ta", "Ta", "N", "N", "Ta", "Ta", "Ta", "Ta", "Ta", "Ta", "Ta", "Ta", "N", "N", "Ta", "Ta", "N", "N", "Ta", "Ta", "N", "N", "Ta", "Ta", "Li", "Li", "Li", "Li", "Li", "Li", "Li", "Li", "Li", "Li", "Li", "Li", "Li", "Li", "Li", "Li", "Li", "Li", "Li", "Li", "Li", "Li", "Li", "Li", "Li", "Li", "Li", "Li", "Li", "Li", "Li", "Li"], "positions_angstrom": [[-2.144, 3.172, 14.622], [-4.052, 8.116, 14.604], [-4.792, 2.764, 14.124], [2.417, 2.774, 14.125], [-1.837, 5.868, 13.614], [0.096, 0.963, 13.631], [0.245, 5.752, 13.376], [-6.962, 5.759, 13.386], [2.346, 5.646, 13.108], [-4.862, 5.651, 13.119], [-1.449, 2.258, 12.859], [-3.374, 7.174, 12.852], [-1.904, 8.729, 12.589], [0.021, 3.807, 12.582], [-5.048, 3.704, 12.246], [2.164, 3.701, 12.243], [-2.908, 3.569, 11.939], [-4.841, 8.477, 11.933], [0.038, 6.651, 11.378], [-7.179, 6.647, 11.381], [-0.97, 1.516, 10.894], [-2.9, 6.433, 10.892], [-5.25, 4.559, 10.268], [1.966, 4.557, 10.265], [-3.102, 4.453, 9.996], [4.115, 4.453, 9.996], [-2.895, 9.261, 9.728], [-0.965, 4.348, 9.728], [0.506, 5.871, 9.438], [-6.71, 5.871, 9.438], [-3.318, 2.492, 9.107], [-5.249, 7.405, 9.107], [-1.193, 2.412, 8.883], [-3.124, 7.325, 8.883], [-0.985, 7.188, 8.646], [0.946, 2.275, 8.646], [3.951, 5.369, 8.083], [-3.265, 5.369, 8.083], [0.833, 5.086, 7.452], [-6.384, 5.086, 7.452], [-1.4, 3.26, 6.89], [-3.331, 8.173, 6.89], [-1.196, 8.068, 6.614], [0.734, 3.155, 6.614], [-4.347, 3.144, 6.505], [2.87, 3.144, 6.505], [-2.792, 4.616, 6.042], [4.425, 4.616, 6.042], [-1.303, 6.143, 5.957], [0.628, 1.229, 5.957], [0.75, 6.242, 5.5], [-6.467, 6.242, 5.5], [2.795, 5.922, 5.64], [-4.422, 5.922, 5.64], [-10.829, 11.914, 16.291], [-7.782, 11.994, 16.819], [-7.766, 15.03, 15.864], [-5.669, 7.296, 16.755], [-3.709, 11.758, 16.316], [-8.8, 9.743, 15.228], [-1.517, 9.783, 15.255], [-5.905, 10.096, 15.807], [-12.536, 11.506, 18.672], [-9.527, 11.143, 18.89], [-9.448, 14.07, 18.313], [-6.366, 7.086, 19.088], [-5.956, 10.413, 18.667], [-5.897, 13.614, 17.951], [-3.302, 9.301, 17.71], [-2.938, 13.764, 17.941], [-10.934, 12.682, 21.035], [-7.987, 12.068, 21.035], [-8.291, 15.139, 21.035], [-4.734, 8.383, 21.035], [-5.039, 11.454, 21.035], [-10.63, 9.611, 21.035], [-2.092, 10.84, 21.035], [-7.682, 8.997, 21.035], [-12.256, 11.454, 23.491], [-9.308, 10.84, 23.491], [-9.613, 13.91, 23.491], [-6.056, 7.155, 23.491], [-6.361, 10.225, 23.491], [-6.665, 13.296, 23.491], [-3.413, 9.611, 23.491], [-3.718, 12.682, 23.491]]}, "structure_relaxed_by_DFT": {"cell_angstrom": [[5.286, 4.913, 0.0], [-9.147, 4.913, 0.0], [0.0, 0.0, 28.991]], "elements": ["Ta", "Ta", "Ta", "Ta", "Ta", "Ta", "N", "N", "Ta", "Ta", "N", "N", "Ta", "Ta", "N", "N", "Ta", "Ta", "Ta", "Ta", "Ta", "Ta", "Ta", "Ta", "N", "N", "Ta", "Ta", "N", "N", "Ta", "Ta", "N", "N", "Ta", "Ta", "Ta", "Ta", "Ta", "Ta", "Ta", "Ta", "N", "N", "Ta", "Ta", "N", "N", "Ta", "Ta", "N", "N", "Ta", "Ta", "Li", "Li", "Li", "Li", "Li", "Li", "Li", "Li", "Li", "Li", "Li", "Li", "Li", "Li", "Li", "Li", "Li", "Li", "Li", "Li", "Li", "Li", "Li", "Li", "Li", "Li", "Li", "Li", "Li", "Li", "Li", "Li"], "positions_angstrom": [[-2.074, 3.12, 14.617], [-3.975, 8.068, 14.598], [-4.746, 2.791, 14.091], [2.474, 2.795, 14.088], [-1.819, 5.85, 13.586], [0.112, 0.952, 13.606], [0.251, 5.749, 13.386], [-6.961, 5.756, 13.387], [2.367, 5.664, 13.082], [-4.842, 5.666, 13.087], [-1.425, 2.253, 12.819], [-3.35, 7.168, 12.812], [-1.898, 8.736, 12.526], [0.03, 3.812, 12.522], [-5.051, 3.7, 12.212], [2.164, 3.698, 12.21], [-2.899, 3.585, 11.927], [-4.829, 8.5, 11.924], [0.052, 6.649, 11.361], [-7.165, 6.649, 11.362], [-0.966, 1.521, 10.876], [-2.897, 6.435, 10.874], [-5.248, 4.554, 10.245], [1.969, 4.553, 10.244], [-3.102, 4.453, 9.996], [4.115, 4.453, 9.996], [-2.895, 9.261, 9.728], [-0.965, 4.348, 9.728], [0.506, 5.871, 9.438], [-6.71, 5.871, 9.438], [-3.318, 2.492, 9.107], [-5.249, 7.405, 9.107], [-1.193, 2.412, 8.883], [-3.124, 7.325, 8.883], [-0.985, 7.188, 8.646], [0.946, 2.275, 8.646], [3.951, 5.369, 8.083], [-3.265, 5.369, 8.083], [0.833, 5.086, 7.452], [-6.384, 5.086, 7.452], [-1.4, 3.26, 6.89], [-3.331, 8.173, 6.89], [-1.196, 8.068, 6.614], [0.734, 3.155, 6.614], [-4.347, 3.144, 6.505], [2.87, 3.144, 6.505], [-2.792, 4.616, 6.042], [4.425, 4.616, 6.042], [-1.303, 6.143, 5.957], [0.628, 1.229, 5.957], [0.75, 6.242, 5.5], [-6.467, 6.242, 5.5], [2.795, 5.922, 5.64], [-4.422, 5.922, 5.64], [-10.8, 11.827, 16.301], [-7.734, 11.984, 16.816], [-7.724, 15.0, 15.83], [-5.625, 7.311, 16.727], [-3.657, 11.679, 16.313], [-8.742, 9.718, 15.228], [-1.466, 9.766, 15.252], [-5.846, 10.052, 15.785], [-12.475, 11.492, 18.654], [-9.478, 11.152, 18.848], [-9.366, 14.096, 18.333], [-6.242, 7.176, 19.074], [-5.985, 10.363, 18.647], [-5.96, 13.57, 18.132], [-3.217, 9.326, 17.898], [-3.068, 13.651, 18.04], [-10.928, 12.725, 20.981], [-7.981, 12.111, 20.981], [-8.285, 15.182, 20.981], [-4.728, 8.426, 20.981], [-5.033, 11.497, 20.981], [-10.624, 9.654, 20.981], [-2.085, 10.883, 20.981], [-7.676, 9.04, 20.981], [-12.25, 11.497, 23.438], [-9.302, 10.883, 23.438], [-9.607, 13.954, 23.438], [-6.05, 7.198, 23.438], [-6.354, 10.269, 23.438], [-6.659, 13.339, 23.438], [-3.407, 9.654, 23.438], [-3.712, 12.725, 23.438]]}, "work_of_adhesion_is_capped": "The calculated work to part is larger than the metal's own work of cohesion, so the work of adhesion is the latter. The work to part is the interface's, and a margin of under about 0.1 J/m² doesn't settle which would break first.", "notes_on_the_results": {"warnings": ["The first layer's atoms have moved sideways against one another by 1.1 Å in rms, so that layer has turned or rearranged under the rest of the film, and the results are for that structure. In PET-MAD this placing takes 2.26 J/m² to part, against a median of 2.32 for all 16."]}, "run_times": ["search of a film's placings with PET-MAD (86 atoms): 81 s on 16 vCPUs (AMD EPYC).", "r²SCAN+rVV10 relaxation of a slab, 6 runs (32 to 86 atoms): 20 to 331 s each on 16 vCPUs (AMD EPYC, Intel Xeon)."]}